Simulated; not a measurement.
{"formula": "SbSCl9", "space_group": "C2/m", "property": "electric field gradients and quadrupole couplings", "method": {"name": "r²SCAN+rVV10", "program": "dft", "known_error": "In our tests on 74 crystals, 83 quadrupole couplings of various elements lay typically 10% from the measured ones, and within 25% four times in five, though small ones can be far off."}, "notes": ["The gradients are for atoms at rest. Vzz is the tensor's principal value of largest size. A coupling is the size of eQVzz/h, for the isotope's tabulated quadrupole moment Q (Stone, IAEA, INDC(NDS)-0833, 2021). A site's number counts its element's sites in the structure's order.", "Spin–orbit coupling is left out, which can move the gradients at and beside Sb. In our tests it moved some heavy elements' by next to nothing, and Bi's in Bi₂Se₃ by over half.", "The remaining notes are on the crystal's structure and ground state.", "In a crystal of molecules, the gap in r²SCAN+rVV10 was typically 35 to 45% narrower than by G₀W₀ in our tests."], "structure": {"cell": {"a": 12.341, "b": 7.74, "c": 13.788, "beta": 108.19}, "sites": [["Sb", "2a", 0, 0, 0], ["Sb", "2d", 0, 0.5, 0.5], ["S", "4i", 0.1513, 0, 0.7173], ["Cl", "4g", 0, 0.3042, 0], ["Cl", "4i", 0.0358, 0, 0.1821], ["Cl", "4i", 0.2031, 0, 0.0314], ["Cl", "4i", 0.2123, 0, 0.5989], ["Cl", "4i", 0.3005, 0, 0.409], ["Cl", "8j", 0.0318, 0.281, 0.3889], ["Cl", "8j", 0.2303, 0.1997, 0.8019]], "relaxed_in": "r²SCAN+rVV10", "starting_structure": "a calculated one from the Materials Project"}, "values": {"sites": {"Sb1": {"Vzz_1e21_V_per_m2": -6.38, "asymmetry": 0.28, "isotope": "121Sb", "quadrupole_coupling_size_MHz": 83.7, "highest_NQR_line_MHz": 24.7}, "Sb2": {"Vzz_1e21_V_per_m2": -1.09, "asymmetry": 0.26, "isotope": "121Sb", "quadrupole_coupling_size_MHz": 14.3, "highest_NQR_line_MHz": 4.24}, "S": {"Vzz_1e21_V_per_m2": -16.5, "asymmetry": 0.0, "isotope": "33S", "quadrupole_coupling_size_MHz": 27.7, "highest_NQR_line_MHz": 13.8}, "Cl1": {"Vzz_1e21_V_per_m2": 27.0, "asymmetry": 0.01, "Vzz_axis": "along b (towards a neighbouring Sb)", "isotope": "35Cl", "quadrupole_coupling_size_MHz": 53.4, "highest_NQR_line_MHz": 26.7}, "Cl2": {"Vzz_1e21_V_per_m2": 22.8, "asymmetry": 0.18, "Vzz_axis": "towards a neighbouring Sb", "isotope": "35Cl", "quadrupole_coupling_size_MHz": 45.0, "highest_NQR_line_MHz": 22.6}, "Cl3": {"Vzz_1e21_V_per_m2": 22.7, "asymmetry": 0.05, "Vzz_axis": "towards a neighbouring Sb", "isotope": "35Cl", "quadrupole_coupling_size_MHz": 44.9, "highest_NQR_line_MHz": 22.5}, "Cl4": {"Vzz_1e21_V_per_m2": 40.3, "asymmetry": 0.05, "Vzz_axis": "towards a neighbouring S", "isotope": "35Cl", "quadrupole_coupling_size_MHz": 79.6, "highest_NQR_line_MHz": 39.8}, "Cl5": {"Vzz_1e21_V_per_m2": 24.6, "asymmetry": 0.11, "Vzz_axis": "towards a neighbouring Sb", "isotope": "35Cl", "quadrupole_coupling_size_MHz": 48.6, "highest_NQR_line_MHz": 24.3}, "Cl6": {"Vzz_1e21_V_per_m2": 24.4, "asymmetry": 0.12, "Vzz_axis": "towards a neighbouring Sb", "isotope": "35Cl", "quadrupole_coupling_size_MHz": 48.3, "highest_NQR_line_MHz": 24.2}, "Cl7": {"Vzz_1e21_V_per_m2": 41.3, "asymmetry": 0.04, "Vzz_axis": "towards a neighbouring S", "isotope": "35Cl", "quadrupole_coupling_size_MHz": 81.7, "highest_NQR_line_MHz": 40.9}}}, "ground_state": {"method": "r²SCAN+rVV10", "program": "dft", "energy_above_hull_meV_per_atom": 0, "magnetic_order": "none"}, "notes_on_the_results": {"notes": ["By Löwdin's projections, Cl1's p orbital along the axis of Vzz holds 1.48 electrons, and the two across it 1.95 each on average; Cl4's p orbital along the axis of Vzz holds 1.21 electrons, and the two across it 1.91 each on average; Cl7's p orbital along the axis of Vzz holds 1.20 electrons, and the two across it 1.91 each on average. These counts move charge from anions to cations, so they compare only between sites with like neighbours, and to about 0.03 electron. In our tests such counts followed large changes of a gradient, but not always those of about 10%."]}, "run_times": {"this_property": ["r²SCAN+rVV10 single point with electric field gradients (22 atoms, 75 k-points): 11 s on 16 vCPUs (AMD EPYC).", "r²SCAN+rVV10 single point (22 atoms, 75 k-points): 11 s on 16 vCPUs (AMD EPYC).", "Together these used 5.9 vCPU-minutes."]}}